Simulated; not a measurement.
{"formula": "Fe2Rh3Pd", "space_group": "P4/mmm", "property": "magnetocrystalline anisotropy and orbital moments", "method": {"name": "r²SCAN with spin–orbit coupling, in the projected form, by second variation, summed by tetrahedra", "program": "dft", "known_error": "On 20 ferromagnetic metals in our tests, given their measured structures and orders, it had the measured easy direction for 16 and the anisotropy constant within a factor of two for 10, but another order can reverse its sign. r²SCAN has no unique form for spins that can tilt. On 60 random magnets with small cells, in the DFT code but with smearing, older PAW data and coarser k-meshes, the spin–orbit part in its multicollinear form, which we trust less, differed from the projected form's by a median of 21%, and had the other sign for 6. In the projected form, second variation came within 10% of self-consistent runs for 56 of the 58 of those that had both."}, "notes": ["The anisotropy is for 0 K, and includes the dipolar energy. We haven't tested the orbital moments against measurements.", "An element's sites are numbered as they come in the structure.", "The remaining notes are on the crystal's structure and ground state.", "r²SCAN puts the magnetic metals Cr, Fe and Co too low in energy beside many of their compounds, so one that has been made can seem unstable, most of all where that element is among its competing phases.", "r²SCAN can give a metal moments that are too large, or that the real one lacks, and can choose the wrong order."], "caution": "Some of these results are doubtful; see the notes after them.", "structure": {"cell": {"a": 2.948, "c": 9.608}, "sites": [["Fe", "2g", 0, 0, 0.1607], ["Rh", "1c", 0.5, 0.5, 0], ["Rh", "2h", 0.5, 0.5, 0.3074], ["Pd", "1b", 0, 0, 0.5]], "relaxed_in": "r²SCAN", "starting_structure": "a calculated one from the Alexandria database"}, "values": {"anisotropy_constant_MJ_per_m3": -0.2, "anisotropy_energy_meV_per_magnetic_atom": -0.052, "easy_plane_at_right_angles_to": "c", "direction_is_clear_of_the_k_point_error": true, "field_that_turns_it_out_of_the_plane_T": 0.35, "spin_magnetisation_T": 1.43, "orbital_moments_μB": {"spins along c": {"Fe": 0.059, "Rh1": 0.064, "Rh2": 0.072, "Pd": 0.05}, "spins along a": {"Fe": 0.057, "Rh1": 0.065, "Rh2": 0.075, "Pd": 0.044}}}, "ground_state": {"method": "r²SCAN", "program": "dft", "energy_above_hull_meV_per_atom": 42, "magnetic_order": "ferromagnetic"}, "notes_on_the_results": {"notes": ["Spin–orbit coupling is added to the collinear state by second variation. In r²SCAN the spin moments within atomic spheres are Fe 3.40, Rh1 1.09, Rh2 1.09, Pd 0.35 μB. The magnetic atoms are taken to be those of Fe.", "The spins lie in the plane at right angles to c. Along c they cost 0.052 meV per magnetic atom more, so K = −0.200 MJ/m³, to within about 0.061 from the k-points and how they are summed.", "In meV per magnetic atom, the energy along a less that along c is made of +0.018 from spin–orbit coupling in second variation with smearing, −0.011 from removing the smearing and −0.059 from the dipolar fields between the atoms (without a sample's shape). Half the change in each element's spin–orbit energy is Fe −0.008, Rh +0.350, Pd −0.316. That splits what two elements cause together equally between them, and would add up to the first part if second order were exact. The shares leave out what removing the smearing adds, so they are at best a rough guide to which element causes the anisotropy.", "Orbital moments are means over a site's atoms, projected on orthogonalised (Löwdin) atomic orbitals, in second variation, and positive where parallel to the atom's spin.", "As a magnet it has no easy axis, and so no magnetic hardness.", "The elements' parts nearly cancel, so second variation may be far off a self-consistent result.", "The dipolar part is summed over the spin density of the run without spin–orbit coupling. It leaves out each atom's field on itself, taking an atom to be all the points that lie nearest to it. With touching spheres as the atoms, it would be −0.058 meV per magnetic atom, in place of −0.059.", "In its projected form, r²SCAN sees the spin density only along the direction that is being tested, so a tilt of the spins away from that direction has no exchange field.", "The finest k-mesh has 13,122 points. The directions' energies are summed on it by tetrahedra, which have no smearing but converge more slowly with the k-mesh. The density, the spin and orbital moments and the elements' shares have a Gaussian smearing of 0.1 eV. The PAW data and the cutoff, of 561 eV, are the defaults of the DFT code.", "The remaining notes are on the crystal's structure and ground state.", "The ground state leaves out spin–orbit coupling, which is strong on Rh, and can change or remove the moments, and with them the order and any gap."]}, "run_times": {"this_property": ["r²SCAN single point (6 atoms, 486 k-points, spin-polarised): 15 s on 4 vCPUs (Intel Xeon).", "NumPy and SciPy, dipolar sum over the spin density: 3 s on 4 vCPUs (Intel Xeon).", "r²SCAN single point with force-theorem magnetic anisotropy, continued from the converged state, 2 runs (6 atoms, 486 k-points, spin-polarised): 1.7 min (3,888-point k-mesh for the non-self-consistent bands) and 3.6 min (13,122-point k-mesh for the non-self-consistent bands) on 4 vCPUs (Intel Xeon).", "Together these used 23 vCPU-minutes."]}}